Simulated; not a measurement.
{"formula": "ZrRhCu", "space_group": "Imm2", "property": "orbital make-up of the electronic states", "method": {"name": "r²SCAN, with Löwdin's projections of the states", "program": "our DFT code", "known_error": "In our tests on 61 crystals, our DFT code and VASP agreed within 0.05 eV on a centre and 1 point on a share nine times in ten, but another choice of orbitals often changes a share by 10 to 60% of itself, and typically moves a centre by 0.1 eV, or by 0.3 for an early metal's d and 0.7 for a metal's p."}, "notes": ["Our DFT code projects the states on free atoms' orbitals, made orthogonal by Löwdin's method, and our own script averages over energy, so counts and shares are approximate.", "A shell's centre is the mean energy of the middle 80% of its filled states, over all its element's atoms, and its marks are the means around their 10% and 90% points. Its count includes its share of the bonds, so a formally empty shell has one too.", "Energies are from the Fermi level, and states are counted down to −12 eV, or −17 for Zr 4d. A shell may have gaps between its marks, so its centre is a mean and needn't be a level. Weight in a distant band can pull a mark far out, and the centre too.", "Densities of states are of both spins, and are converged to about 5%, except beside narrow peaks and in dips. Those at the Fermi level are averaged over about 0.1 eV, so beside a steep edge they take in its tail.", "The rest of the states lies in shells that aren't named, such as most elements' outer s, or in no orbital, as between the atoms. Most metals' empty p shells aren't projected on, so their neighbours' counts and shares take in part of that weight."], "structure": {"cell": {"a": 3.208, "b": 3.522, "c": 8.387}, "sites": [["Zr", "2a", 0, 0, 0], ["Rh", "2a", 0, 0, 0.337], ["Cu", "2a", 0, 0, 0.6729]], "relaxed_in": "r²SCAN", "starting_structure": "a calculated one from the Alexandria database"}, "values": {"filled_shells": {"Zr 4d": {"electrons_per_atom": 3.1, "centre_eV": -2.59, "lower_mark_eV": -4.7, "upper_mark_eV": -0.5}, "Rh 4d": {"electrons_per_atom": 8.4, "centre_eV": -2.63, "lower_mark_eV": -4.3, "upper_mark_eV": -1.2}, "Cu 3d": {"electrons_per_atom": 9.7, "centre_eV": -3.07, "lower_mark_eV": -4.1, "upper_mark_eV": -1.8}}, "states_at_the_fermi_level_per_eV_per_atom": 0.39, "mean_states_per_eV_per_atom_in_ranges_from_the_fermi_level": {"−1.5 to 0 eV": 0.74, "−0.3 to 0 eV": 0.4, "0 to 0.3 eV": 0.41, "0 to 1.5 eV": 0.53}, "shares_at_the_fermi_level_percent": {"Zr 4d": 41, "Rh 4d": 30, "Cu 3d": 3, "the rest": 26}, "states_at_the_fermi_level_per_eV_per_atom_of_its_element": {"Zr 4d": 0.48, "Rh 4d": 0.35, "Cu 3d": 0.031}}, "ground_state": {"method": "r²SCAN", "program": "our DFT code", "energy_above_hull_meV_per_atom": 67, "magnetic_order": "none"}, "notes_on_the_results": {"notes": ["Within 1.5 eV of the Fermi level the density of states, per eV and atom and averaged over about 0.1 eV, is highest (1.90) at the lower end of that range. Within 1.5 eV of the Fermi level it is lowest (0.39) at the Fermi level.", "The remaining notes are on the crystal's structure and ground state.", "Another structure of this formula, one from Alexandria in space group Cmcm, lies 58 meV per atom below the crystal."]}, "run_times": {"this_property": ["Our DFT code, r²SCAN single point with density of states (3 atoms, 12×12×12 k-mesh, 22×22×22 k-mesh for the density of states): 32 s on 16 vCPUs (Intel Xeon)."]}}